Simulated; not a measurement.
{"formula": "Ba3V2N4", "space_group": "Imma", "property": "Bader charges", "method": {"name": "r²SCAN, with Bader's analysis of the density", "program": "our DFT code", "known_error": "In our tests on over 100 crystals, our DFT code's and VASP's mean charges of an element differed by 0.01 e in the median, and by about 0.3 e at most, in perchlorates, where our DFT code's match a calculation with all the electrons."}, "notes": ["Sites are numbered by element in the order of the structure's list, and are given only where an element's atoms differ by 0.05 e or more.", "A Bader charge is not an oxidation state: in a salt it's usually smaller, and in an alloy it also counts how the atoms share the space.", "Our own script averages the atoms' charges, and gives any maximum of the density on a bond between two like atoms of a non-metal or metalloid to those atoms.", "Electrons between the atoms, as in an electride, count as an atom's unless the density has a maximum there."], "caution": "The crystal's structure or ground state is in some doubt; see the notes after the results.", "values": {"mean_charges_e": {"Ba": 0.95, "V": 1.72, "N": -1.57}, "charges_of_unlike_sites_e": {"Ba1": 0.85, "Ba2": 1.0}, "mean_basin_volumes_Å3": {"Ba": 33.7, "V": 8.7, "N": 16.6}}, "structure": {"cell": {"a": 5.85, "b": 16.234, "c": 7.792}, "sites": [["Ba", "4e", 0, 0.25, 0.0748], ["Ba", "8h", 0, 0.1115, 0.5687], ["V", "8h", 0, 0.0406, 0.1418], ["N", "8g", 0.25, 0.0839, 0.25], ["N", "8h", 0, 0.0748, 0.9154]], "relaxed_in": "r²SCAN", "starting_structure": "a calculated one from the Alexandria database"}, "ground_state": {"method": "r²SCAN", "program": "our DFT code", "energy_above_hull_meV_per_atom": 94, "magnetic_order": "none"}, "notes_on_the_results": {"notes": ["The remaining notes are on the crystal's structure and ground state.", "Learned potentials relaxed some other structures of this formula and put them higher, and DFT didn't calculate them, so one may still be lower."]}, "run_times": {"this_property": ["Our DFT code, r²SCAN single point with Bader charges (18 atoms, 243 k-points): 17 s on 16 vCPUs (Intel Xeon)."]}}